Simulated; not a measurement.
{"formula": "Sr3Mn2ZrO9", "space_group": "P-3m1", "property": "effective masses", "method": {"name": "r²SCAN+U without spin–orbit coupling or phonons, as the bare bands' conductivity masses, averaged over each edge's carriers at 300 K", "program": "The DFT code and BoltzTraP2 26.3.1", "known_error": "We have no test on magnets, whose masses depend strongly on the functional and the U."}, "notes": ["A carrier's mass is the harmonic mean over directions.", "The distance to the next band is the least at one k-point, among the states within 0.1 eV of the edge.", "The moments are held in their order, which a real crystal may have lost at 300 K. Another order, even of nearly the same energy, can halve or double a heavy mass.", "These masses can depend strongly on the U, and with the same U two codes differed by a quarter in one of our tests. Real carriers in such a crystal may hop as small polarons, which are left out.", "The remaining notes are on the crystal's structure and ground state.", "In our tests on oxides, the gap in r²SCAN with a U missed measured ones by 0.5 eV on average, and was about as often too wide as too narrow.", "r²SCAN+U can choose the wrong magnetic order, or give one to a crystal that really has none."], "caution": "Some of these results are doubtful; see the notes after them.", "values": {"electron_mass_mₑ": 0.69, "electron_density_of_states_mass_mₑ": 5.1, "effective_density_of_conduction_states_at_300_K_per_cm3": 2.9e+20, "conduction_bottom_at": "Γ", "distance_to_the_next_conduction_band_of_its_spin_eV": 0.0, "hole_mass_mₑ": 2.1, "hole_masses_by_direction_mₑ": {"in the ab plane": 2.1, "along c": 2.2}, "hole_density_of_states_mass_mₑ": 3.4, "effective_density_of_valence_states_at_300_K_per_cm3": 1.6e+20, "valence_top_at": "A", "distance_to_the_next_valence_band_of_its_spin_eV": 0.01}, "structure": {"cell": {"a": 5.514, "c": 6.796}, "sites": [["Sr", "1a", 0, 0, 0], ["Sr", "2d", "1/3", "2/3", 0.3158], ["Mn", "2d", "1/3", "2/3", 0.8392], ["Zr", "1b", 0, 0, 0.5], ["O", "3e", 0.5, 0, 0], ["O", "6i", 0.1741, 0.8259, 0.6781]], "relaxed_in": "r²SCAN+U (U = 1.7 eV on Mn)", "starting_structure": "a calculated one from the Alexandria database"}, "ground_state": {"method": "r²SCAN+U", "program": "dft", "energy_above_hull_meV_per_atom": 13, "magnetic_order": "antiferromagnetic"}, "notes_on_the_results": {"notes": ["Two bands of one spin meet at the conduction bottom."]}, "run_times": {"this_property": ["r²SCAN+U single point with band energies, 6 runs (15 atoms, 288 k-points, spin-polarised): from 17 s (bands at 38 k-points) to 53 s (bands at 320 k-points) on 16 vCPUs (AMD EPYC), summing to 4.0 min.", "BoltzTraP2, band interpolation and Boltzmann transport (15 atoms, 10 bands, 756 irreducible k-points): 21 s on 4 vCPUs (Intel Xeon).", "Together these used 66 vCPU-minutes."]}}